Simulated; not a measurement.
{"material": "amorphous In₈₃Si₁₀W₇ oxide", "nominal_atomic_percent": {"In": 31.26, "O": 62.34, "Si": 3.77, "W": 2.64}, "how_its_cells_were_made": "The learned potential PET-MAD-S 1.6 cooled 6 melts of about 101 atoms (starting temperature 3200 to 3700 K) at 70 to 81 K/ps, with its pressure corrected to DFT's, to 45% of their starting temperature, and then to 300 K in a few ps. VASP, in r²SCAN+rVV10 without spin, then relaxed each glass's atoms and volume at 0 K. Springs kept the hot anions from pairing. So fast a quench leaves more disorder than a real glass has, and the composition may really crystallise or unmix.", "cell": "Number 3 of 6. One cell's values scatter about the glass's.", "atoms_in_the_cell": {"In": 30, "O": 60, "Si": 3, "W": 3}, "structure": {"method": "A learned potential's quench, last relaxed in r²SCAN+rVV10 by our DFT code.", "cubic_cell_side_angstrom": 10.82, "positions_angstrom": {"In": [[2.68, 10.79, 1.82], [1.87, 6.19, 8.24], [7.47, 2.12, 7.58], [2.66, 7.75, 3.26], [5.94, 4.58, 2.87], [1.2, 5.41, 0.87], [1.99, 3.15, 7.33], [7.37, 1.04, 2.31], [1.9, 1.23, 10.0], [4.86, 2.76, 5.03], [7.72, 7.31, 4.69], [10.52, 8.28, 6.17], [8.57, 3.31, 4.48], [2.34, 9.16, 9.07], [6.98, 7.22, 9.53], [0.3, 5.73, 4.19], [7.42, 9.74, 7.77], [5.25, 10.05, 4.21], [2.07, 0.06, 5.11], [10.63, 0.84, 7.5], [4.69, 0.62, 7.5], [4.58, 8.05, 6.56], [9.19, 10.7, 10.53], [8.74, 5.56, 1.67], [10.05, 7.53, 9.74], [8.9, 0.06, 4.91], [4.65, 3.68, 9.03], [0.22, 2.35, 2.49], [10.03, 3.02, 10.23], [5.48, 10.4, 0.23]], "O": [[8.45, 6.57, 10.78], [0.61, 2.47, 8.84], [0.57, 7.87, 4.23], [6.27, 7.92, 7.75], [3.82, 4.39, 0.37], [4.63, 10.18, 2.2], [0.07, 10.28, 5.85], [3.1, 7.27, 9.6], [7.19, 10.5, 3.82], [9.03, 1.83, 6.09], [0.37, 4.88, 6.99], [3.17, 10.32, 10.6], [4.16, 0.79, 5.28], [6.64, 2.73, 3.88], [3.42, 1.88, 8.62], [5.91, 10.7, 9.06], [0.47, 5.86, 9.85], [10.19, 4.11, 1.12], [6.56, 3.06, 9.46], [10.08, 10.11, 3.22], [0.12, 1.28, 0.54], [5.5, 2.81, 7.08], [9.14, 1.69, 3.21], [2.85, 6.74, 1.33], [3.3, 6.41, 6.48], [5.38, 5.71, 9.71], [5.91, 1.78, 0.92], [9.06, 3.75, 8.47], [7.1, 4.13, 1.11], [5.8, 8.07, 4.85], [10.54, 3.82, 4.04], [4.26, 3.3, 2.84], [5.37, 6.27, 1.74], [8.52, 8.95, 5.96], [1.82, 3.82, 2.01], [7.53, 10.31, 0.89], [10.21, 8.9, 0.64], [1.4, 1.53, 6.36], [7.83, 5.37, 3.55], [2.87, 4.49, 8.55], [9.58, 6.38, 5.6], [3.06, 1.89, 0.84], [10.79, 6.51, 2.16], [3.29, 9.13, 4.65], [8.82, 7.83, 2.95], [8.82, 0.7, 8.56], [6.63, 0.35, 6.53], [2.46, 5.85, 4.09], [5.04, 5.17, 4.76], [3.06, 3.82, 5.64], [8.01, 4.41, 6.22], [8.82, 6.48, 8.14], [0.68, 7.9, 7.99], [1.51, 9.01, 2.11], [0.73, 10.49, 9.07], [8.38, 2.03, 0.19], [8.54, 8.9, 9.31], [3.48, 9.64, 7.38], [5.33, 8.14, 10.78], [1.66, 0.98, 3.28]], "Si": [[6.95, 2.79, 0.19], [3.31, 3.33, 1.54], [3.51, 5.32, 5.24]], "W": [[10.43, 8.59, 2.44], [9.35, 5.06, 7.23], [4.42, 6.58, 0.24]]}}, "density": {"method": "The volume that VASP's r²SCAN+rVV10 gave after the learned potential's quench.", "known_error": "It was 4% from the measured density (root mean square) in 45 oxide glasses and dense films.", "g_per_cm3": 6.61}, "thermal_conductivity": {"method": "Calculated by the harmonic theory of Allen and Feldman, in r²SCAN+rVV10 without spin, by our plane-wave PAW DFT code. That relaxed the cell's atoms again at its volume, to 0.003 eV/Å, and found its force constants by perturbation theory, at 500 eV and Γ. They were interpolated to 4×4×4 wavevectors, with the long-ranged forces of the Born charges. A mode's diffusivity sums its couplings to the others by the heat flux, and we gave that sum's delta function a Gaussian's standard deviation of 1.1 meV, which is four spacings of the lower half of the modes. The modes have Bose–Einstein statistics, and the structure is frozen at every temperature. Anharmonicity, the long free paths of sound waves, any electrons' heat and a film's interfaces are left out.", "known_error": "It usually reads low, and it failed its check on films. For about 55 bulk oxide glasses at room temperature, it gave a median 0.8 of the measured value, and 0.65 to 1.1 for eight in ten. About a quarter of those were measured as diffusivities, which we multiplied by our own heat capacities. For 19 oxide and nitride films the median was 0.8 too, but that range was 0.5 to 1.6, and it predicted the changes between one laboratory's films no better than assuming none. In–Zn and In–Ga–Zn oxides read 0.45 to 0.75, and no oxide of Hf or Zr could be checked. Other temperatures are nearly unchecked, and the cold values can be much lower still, as Si₃N₄'s was at 100 K.", "at_300_k_w_per_m_k": 0.695, "along_x_y_and_z_at_300_k_w_per_m_k": [0.708, 0.694, 0.682], "by_temperature_w_per_m_k": {"100 K": 0.404, "150 K": 0.525, "200 K": 0.605, "250 K": 0.658, "300 K": 0.695, "400 K": 0.739, "500 K": 0.763, "600 K": 0.777}}, "dielectric_response": {"method": "Perturbation theory in r²SCAN+rVV10 by our DFT code, on a shifted 2×2×2 mesh, with the ions' part from the harmonic modes at Γ. One soft mode can dominate that part in a cell.", "known_error": "These weren't themselves checked against measurements. In 356 oxide cells both constants were a median 2% above those of a method in VASP, whose static constant erred by about 25% against measured oxides. That one was 1.6 to 1.8 times too high for five of nine films with much La or Zr, and only 0.4 to 0.6 of the four highest measured constants, those of Nb₂O₅, SrTa₂O₆, LaLuO₃ and a bismuth borate.", "electronic_dielectric_constant": 4.26, "static_dielectric_constant": 15.9, "mean_born_charges_e": {"In": 3.32, "O": -2.12, "Si": 3.29, "W": 5.9}}, "run_times": ["r²SCAN+rVV10 relaxation, perturbation theory with a field and Allen–Feldman sums in our DFT code (96 atoms): 551 s on 16 vCPUs (AMD EPYC)."]}